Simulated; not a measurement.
{"formula": "NiIr5Zn6", "space_group": "Cmmm", "property": "plasma frequency and Fermi velocity", "method": {"name": "r²SCAN", "program": "The DFT code and BoltzTraP2 26.3.1", "known_error": "In our tests on 28 metals, its plasma frequencies missed the measured ones by 13% in the median and were mostly too high, most of all in the magnets Fe and FeSn, at 1.7 and 2.6 times the measured."}, "notes": ["BoltzTraP2 interpolated the bands from 10958 irreducible k-points. The sums over the Fermi surface are at 300 K, without spin–orbit coupling. The plasma frequency is Drude's, unscreened. All electrons are taken to have one mean free path λ, which isn't calculated. Correlations that make electrons heavier are left out."], "structure": {"cell": {"a": 4.211, "b": 12.632, "c": 5.987}, "sites": [["Ni", "2a", 0, 0, 0], ["Ir", "2d", 0, 0, 0.5], ["Ir", "4i", 0, 0.334, 0], ["Ir", "4j", 0, 0.3346, 0.5], ["Zn", "4l", 0, 0.5, 0.2433], ["Zn", "8n", 0, 0.1648, 0.2481]], "relaxed_in": "r²SCAN", "starting_structure": "a calculated one from the Alexandria database"}, "values": {"plasma_frequency_eV": 6.11, "rms_fermi_velocity_1e5_m_per_s": 6.19, "resistivity_times_mean_free_path_1e-16_ohm_m2": 9.07, "lowest_plasma_frequency_eV": 5.69, "highest_plasma_frequency_eV": 6.65, "resistivity_times_mean_free_path_along_best_axis_1e-16_ohm_m2": 7.93, "resistivity_times_mean_free_path_along_worst_axis_1e-16_ohm_m2": 10.4}, "ground_state": {"method": "r²SCAN", "program": "dft", "energy_above_hull_meV_per_atom": 49, "magnetic_order": "none"}, "notes_on_the_results": {"notes": ["The plasma frequency is 6.65 eV along a, 5.94 along b and 5.69 along c, with a root mean square of 6.11. On their own k-mesh, these sums have 0.49 states per eV and atom at the Fermi level.", "The resistivity times λ is 7.93 × 10⁻¹⁶ Ω m² along a, 9.21 along b and 10.4 along c, with a harmonic mean of 9.07."]}, "run_times": {"this_property": ["r²SCAN single point with band energies, 23 runs (12 atoms, 320 k-points): from 6 s (bands at 99 k-points) to 32 s (bands at 1,217 k-points) on 16 vCPUs, summing to 7.0 min.", "BoltzTraP2, band interpolation and Boltzmann transport, 4 runs (12 atoms, 9 bands): from 9 s (99 irreducible k-points) to 29 s (1,530 irreducible k-points) on 4 vCPUs (AMD EPYC), summing to 66 s.", "BoltzTraP2, band interpolation and Boltzmann transport, 2 runs (12 atoms, 9 bands): 60 s (4,048 irreducible k-points) and 6.9 min (10,958 irreducible k-points) on 32 vCPUs (AMD EPYC).", "Together these used 6.1 vCPU-hours."]}}